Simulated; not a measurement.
{"formula": "Cu3B2P2O9(HPO4)(OH)2", "space_group": "Cc", "property": "orbital make-up of the electronic states", "method": {"name": "r²SCAN+U (U = 3 eV on Cu), with Löwdin's projections of the states", "program": "our DFT code", "known_error": "In our tests on eleven compounds of Cr to Ni, VASP's U, which acts on other orbitals than our DFT code's, gave the d states 1 to 9 points more of the valence edge, in one made the lowest empty state another band's, and moved the d states' centre up by up to 0.4 eV and the anion's p down by up to 0.6 in the five where those were compared, while another choice of orbitals often changes a share by 10 to 60% of itself."}, "notes": ["Our DFT code projects the states on free atoms' orbitals, made orthogonal by Löwdin's method, and our own script averages over energy, so counts and shares are approximate.", "A shell's centre is the mean energy of the middle 80% of its filled states, over all its element's atoms, and its marks are the means around their 10% and 90% points. Its count includes its share of the bonds, so a formally empty shell has one too.", "What a shell has below the lowest energy that is counted, as in the 2s bands of N, O and F, is left out, so its count can be short.", "Energies are from the valence-band top, and states are counted down to −12 eV. A shell may have gaps between its marks, so its centre is a mean and needn't be a level. Weight in a distant band can pull a mark far out, and the centre too.", "The U lowers the filled states of the shell that it acts on and raises the empty ones, so these figures depend on its size.", "The shares of the highest filled and the lowest empty state are means over any states that are degenerate with them. Those within 0.3 eV can differ, since a flatter band nearby can outweigh that state.", "The rest of the states lies in shells that aren't named, such as most elements' outer s, or in no orbital, as between the atoms. Most metals' empty p shells aren't projected on, so their neighbours' counts and shares take in part of that weight.", "The remaining notes are on the crystal's structure and ground state.", "In our tests on ten oxides and oxychlorides of divalent Cu, the gap in r²SCAN with a U missed measured ones by 0.4 eV on average, and was from 1.0 too narrow to 0.4 too wide.", "r²SCAN+U can choose the wrong magnetic order, or give one to a crystal that really has none."], "caution": "The crystal's structure or ground state is in some doubt; see the notes after the results.", "structure": {"cell": {"a": 6.212, "b": 13.574, "c": 11.961, "beta": 97.77}, "sites": [["Cu", "4a", 0, 0.0393, 0], ["Cu", "4a", 0.1622, 0.4333, 0.7982], ["Cu", "4a", 0.3296, 0.0755, 0.6814], ["H", "4a", 0.068, 0.2906, 0.4072], ["H", "4a", 0.2308, 0.2552, 0.6344], ["H", "4a", 0.2699, 0.2843, 0.9142], ["B", "4a", 0.0356, 0.2333, 0.1028], ["B", "4a", 0.4621, 0.2569, 0.3847], ["P", "4a", 0.0163, 0.4111, 0.5201], ["P", "4a", 0.159, 0.1115, 0.2956], ["P", "4a", 0.3401, 0.3743, 0.189], ["O", "4a", 0.0106, 0.0713, 0.6316], ["O", "4a", 0.0649, 0.1447, 0.1763], ["O", "4a", 0.0946, 0.3593, 0.6301], ["O", "4a", 0.1347, 0.3139, 0.8801], ["O", "4a", 0.154, 0.4409, 0.2172], ["O", "4a", 0.192, 0.4744, 0.4761], ["O", "4a", 0.2355, 0.2918, 0.1123], ["O", "4a", 0.2499, 0.2031, 0.3653], ["O", "4a", 0.313, 0.0259, 0.0257], ["O", "4a", 0.3403, 0.0372, 0.286], ["O", "4a", 0.3555, 0.2088, 0.6343], ["O", "4a", 0.4446, 0.1701, 0.9247], ["O", "4a", 0.4683, 0.3335, 0.2979], ["O", "4a", 0.4797, 0.4341, 0.8533], ["O", "4a", 0.4863, 0.309, 0.4907]], "relaxed_in": "r²SCAN+U (U = 3 eV on Cu)", "starting_structure": "a calculated one from the Materials Cloud three-dimensional crystals database, as copied in the data set Massive Atomic Diversity"}, "values": {"filled_shells": {"Cu 3d": {"electrons_per_atom": 9.2, "centre_eV": -3.33, "lower_mark_eV": -5.6, "upper_mark_eV": -1.4}, "H 1s": {"electrons_per_atom": 0.4, "centre_eV": -7.26, "lower_mark_eV": -9.1, "upper_mark_eV": -4.0}, "B 2p": {"electrons_per_atom": 1.1, "centre_eV": -6.94, "lower_mark_eV": -9.7, "upper_mark_eV": -3.6}, "P 3p": {"electrons_per_atom": 1.1, "centre_eV": -5.95, "lower_mark_eV": -8.7, "upper_mark_eV": -2.6}, "O 2p": {"electrons_per_atom": 5.0, "centre_eV": -3.69, "lower_mark_eV": -8.0, "upper_mark_eV": -0.9}}, "shares_within_0.3_eV_of_the_valence_band_top_percent": {"O 2p": 80, "Cu 3d": 17, "the rest": 2}, "shares_within_0.3_eV_of_the_conduction_band_bottom_percent": {"Cu 3d": 74, "O 2p": 19, "P 3p": 1, "the rest": 6}, "shares_of_the_highest_filled_state_percent": {"O 2p": 71, "Cu 3d": 26, "P 3p": 1, "the rest": 2}, "shares_of_the_lowest_empty_state_percent": {"Cu 3d": 74, "O 2p": 18, "P 3p": 1, "the rest": 6}, "other_spins_edge_below_the_valence_band_top_eV": 0.11, "other_spins_edge_above_the_conduction_band_bottom_eV": 0.16, "top_and_bottom_have_opposite_spins": true}, "ground_state": {"method": "r²SCAN+U", "program": "our DFT code", "energy_above_hull_meV_per_atom": 5, "magnetic_order": "ferrimagnetic", "kind_of_order_is_decided_in_this_method": false}, "notes_on_the_results": {"notes": ["The remaining notes are on the crystal's structure and ground state.", "The magnetic order is undecided, since the lowest states are too close to rank with confidence.", "The electrons with a U may settle in several states, and this is the lowest that a search found in this cell."]}, "run_times": {"this_property": ["Our DFT code, r²SCAN+U single point with density of states (52 atoms, 75 k-points, 500-point k-mesh for the density of states, spin-polarised): 12 min on 16 vCPUs (AMD EPYC)."]}}